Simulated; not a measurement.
{"series": "Water molecules in amorphous InGaZnO₄ of low density (5.24 g/cm³)", "what_changes": "the site", "about": "These values are gathered from the members' own records, and the series may have further members that aren't given here. A pair of members is compared in the methods that have both. The methods disagree on it if two put it in opposite orders, each by more than any stated margin, and it's otherwise too close to tell if one is within that margin. Signs are counted likewise. A percentage is null where the mean size is within the margin. Agreement between methods doesn't show that they're right.", "quantities": [{"quantity": "the formation energy at charge 0, as two hydroxyls, in eV", "methods_and_checks": ["Plane-wave PAW DFT in our DFT code, in periodic amorphous cells of about 72 metal atoms that a learned potential quenched and r²SCAN relaxed. r²SCAN found the structures, and the hybrids are single points there. DD-PBE0 has 1/ε∞ of exact exchange, and HISS is a double range-separated hybrid. Each site is an O that was chosen beside its cell's widest void. \"HSE06, relaxed\" is no single point, but has each structure converged again in HSE06. At each charge DFT relaxed starting structures about the site. Where a first round of those gave a form of the wanted sort, with an even number of electrons, a learned potential proposed more. The lowest form of that sort was taken, which needn't be the lowest in the cell. Where hops were searched, it then settled, step by step, into any lower minimum that it reaches with its charge kept, either over less than 0.2 eV or, if that minimum is no hop away, by a way no higher than its lowest hop. The film wasn't annealed about it. Only the neutral molecule was searched, whole or split into two hydroxyls. For those, each H in turn was also tried on every O within 6 Å of the chosen one, so they needn't be neighbours. The first starts lay within about 3.5 Å of the chosen O, and were followed wherever they relaxed to. No dispersion correction was added, which would lower a molecule's energy in the film. Its turning and rattling are treated as harmonic vibrations, which is crude in a wide void. A formation energy counts from the free molecule at rest. A site that has no such form, as one that traps nothing, has no value. At 30 sites of ten such defects in three compositions, r²SCAN's search was repeated with up to twice the starts and other random shakes. Of their 55 forms, 51 kept their energy within 0.05 eV. The other four differed by 0.3 to 0.5 eV (20 to 35% of r²SCAN's mean gap), two each way, so a search can miss a lower form. In cells four times as large, relaxed again in r²SCAN at the lower cutoff and with no new search, 55 formation energies moved by 0.13 eV, and 39 levels by 0.12 (root mean squares; both about 9% of that gap). Those of charged added O, of two holes and of two trapped electrons moved by up to 0.5. At the same structures, 16 r²SCAN levels differed in VASP by 0.04 eV, and 47 formation energies by 0.08 (root mean squares; 3 and 6% of that gap). No energy or level of this defect in an amorphous film was compared with a measurement, so those and their trends with composition are unchecked. In crystals, the enthalpies of making Zn(OH)₂, GaOOH and In(OH)₃ from their metals' oxides and water vapour were compared with measured ones, at 298 K and with r²SCAN's harmonic modes. HSE06's were 20% off (0.14 eV for each H₂O; a root mean square), within our bar of 0.2 eV, DD-PBE0's 19%, HISS's 18% and r²SCAN's 6%. HSE06's changes between metals were off by 97% of the measured changes (0.2 eV), which misses our bar of 50%, mostly as it binds GaOOH's water too weakly. The other hybrids' were about as far off, and r²SCAN's by 25%."], "members": [{"member": "cell 1, site 143", "r²SCAN": -1.44, "HSE06": -1.24, "DD-PBE0": -1.27, "HISS": -1.38, "HSE06, relaxed": -1.24}, {"member": "cell 2, site 76", "r²SCAN": -1.14, "HSE06": -0.9, "DD-PBE0": -0.94, "HISS": -1.02, "HSE06, relaxed": -0.9}, {"member": "cell 3, site 123", "note": "Its defect led to a lower form of the cell.", "r²SCAN": -1.31, "HSE06": -1.14, "DD-PBE0": -1.2, "HISS": -1.35, "HSE06, relaxed": -1.13}, {"member": "cell 4, site 130", "r²SCAN": -1.15, "HSE06": -0.99, "DD-PBE0": -1.01, "HISS": -1.08, "HSE06, relaxed": -1.0}, {"member": "cell 5, site 79", "r²SCAN": -1.53, "HSE06": -1.25, "DD-PBE0": -1.3, "HISS": -1.35, "HSE06, relaxed": -1.24}, {"member": "cell 6, site 101", "r²SCAN": -1.09, "HSE06": -0.82, "DD-PBE0": -0.9, "HISS": -0.99, "HSE06, relaxed": -0.83}, {"member": "cell 7, site 167", "r²SCAN": -1.35, "HSE06": -1.23, "DD-PBE0": -1.27, "HISS": -1.36, "HSE06, relaxed": -1.22}, {"member": "cell 8, site 122", "r²SCAN": -0.97, "HSE06": -0.68, "DD-PBE0": -0.74, "HISS": -0.86, "HSE06, relaxed": -0.67}], "agreement": {"margin": 0.05, "all methods": {"on_each_member's_sign": {"agree": 8, "disagree": 0}, "on_each_pair's_order": {"agree": 20, "disagree": 0, "too_close_to_tell": 8}}, "HSE06 against r²SCAN": {"on_each_member's_sign": {"agree": 8, "disagree": 0}, "on_each_pair's_order": {"agree": 22, "disagree": 0, "too_close_to_tell": 6}, "mean_difference": 0.216, "mean_absolute_difference_as_percent_of_the_mean_size": 17.3, "mean_absolute_difference_in_changes_between_members_as_percent_of_their_mean_size": 33.0}, "DD-PBE0 against r²SCAN": {"on_each_member's_sign": {"agree": 8, "disagree": 0}, "on_each_pair's_order": {"agree": 22, "disagree": 0, "too_close_to_tell": 6}, "mean_difference": 0.169, "mean_absolute_difference_as_percent_of_the_mean_size": 13.5, "mean_absolute_difference_in_changes_between_members_as_percent_of_their_mean_size": 28.6}, "HISS against r²SCAN": {"on_each_member's_sign": {"agree": 8, "disagree": 0}, "on_each_pair's_order": {"agree": 20, "disagree": 0, "too_close_to_tell": 8}, "mean_difference": 0.0737, "mean_absolute_difference_as_percent_of_the_mean_size": 6.9, "mean_absolute_difference_in_changes_between_members_as_percent_of_their_mean_size": 36.7}, "HSE06, relaxed against r²SCAN": {"on_each_member's_sign": {"agree": 8, "disagree": 0}, "on_each_pair's_order": {"agree": 22, "disagree": 0, "too_close_to_tell": 6}, "mean_difference": 0.219, "mean_absolute_difference_as_percent_of_the_mean_size": 17.5, "mean_absolute_difference_in_changes_between_members_as_percent_of_their_mean_size": 33.6}}}, {"quantity": "the formation energy at charge 0, as a whole molecule, in eV", "methods_and_checks": ["Plane-wave PAW DFT in our DFT code, in periodic amorphous cells of about 72 metal atoms that a learned potential quenched and r²SCAN relaxed. r²SCAN found the structures, and the hybrids are single points there. DD-PBE0 has 1/ε∞ of exact exchange, and HISS is a double range-separated hybrid. Each site is an O that was chosen beside its cell's widest void. \"HSE06, relaxed\" is no single point, but has each structure converged again in HSE06. At each charge DFT relaxed starting structures about the site. Where a first round of those gave a form of the wanted sort, with an even number of electrons, a learned potential proposed more. The lowest form of that sort was taken, which needn't be the lowest in the cell. Where hops were searched, it then settled, step by step, into any lower minimum that it reaches with its charge kept, either over less than 0.2 eV or, if that minimum is no hop away, by a way no higher than its lowest hop. The film wasn't annealed about it. Only the neutral molecule was searched, whole or split into two hydroxyls. For those, each H in turn was also tried on every O within 6 Å of the chosen one, so they needn't be neighbours. The first starts lay within about 3.5 Å of the chosen O, and were followed wherever they relaxed to. No dispersion correction was added, which would lower a molecule's energy in the film. Its turning and rattling are treated as harmonic vibrations, which is crude in a wide void. A formation energy counts from the free molecule at rest. A site that has no such form, as one that traps nothing, has no value. At 30 sites of ten such defects in three compositions, r²SCAN's search was repeated with up to twice the starts and other random shakes. Of their 55 forms, 51 kept their energy within 0.05 eV. The other four differed by 0.3 to 0.5 eV (20 to 35% of r²SCAN's mean gap), two each way, so a search can miss a lower form. In cells four times as large, relaxed again in r²SCAN at the lower cutoff and with no new search, 55 formation energies moved by 0.13 eV, and 39 levels by 0.12 (root mean squares; both about 9% of that gap). Those of charged added O, of two holes and of two trapped electrons moved by up to 0.5. At the same structures, 16 r²SCAN levels differed in VASP by 0.04 eV, and 47 formation energies by 0.08 (root mean squares; 3 and 6% of that gap). No energy or level of this defect in an amorphous film was compared with a measurement, so those and their trends with composition are unchecked. In crystals, the enthalpies of making Zn(OH)₂, GaOOH and In(OH)₃ from their metals' oxides and water vapour were compared with measured ones, at 298 K and with r²SCAN's harmonic modes. HSE06's were 20% off (0.14 eV for each H₂O; a root mean square), within our bar of 0.2 eV, DD-PBE0's 19%, HISS's 18% and r²SCAN's 6%. HSE06's changes between metals were off by 97% of the measured changes (0.2 eV), which misses our bar of 50%, mostly as it binds GaOOH's water too weakly. The other hybrids' were about as far off, and r²SCAN's by 25%."], "members": [{"member": "cell 1, site 143", "r²SCAN": -1.06, "HSE06": -0.73, "DD-PBE0": -0.74, "HISS": -0.76, "HSE06, relaxed": -0.73}, {"member": "cell 2, site 76", "r²SCAN": -1.08, "HSE06": -0.84, "DD-PBE0": -0.85, "HISS": -0.9, "HSE06, relaxed": -0.83}, {"member": "cell 3, site 123", "note": "Its defect led to a lower form of the cell.", "r²SCAN": -1.13, "HSE06": -0.85, "DD-PBE0": -0.86, "HISS": -0.88, "HSE06, relaxed": -0.85}, {"member": "cell 4, site 130", "r²SCAN": -1.03, "HSE06": -0.77, "DD-PBE0": -0.78, "HISS": -0.83, "HSE06, relaxed": -0.77}, {"member": "cell 5, site 79", "r²SCAN": -1.36, "HSE06": -1.07, "DD-PBE0": -1.08, "HISS": -1.12, "HSE06, relaxed": -1.07}, {"member": "cell 6, site 101", "r²SCAN": -1.01, "HSE06": -0.79, "DD-PBE0": -0.82, "HISS": -0.87, "HSE06, relaxed": -0.79}, {"member": "cell 7, site 167", "r²SCAN": -0.98, "HSE06": -0.74, "DD-PBE0": -0.75, "HISS": -0.78, "HSE06, relaxed": -0.76}, {"member": "cell 8, site 122", "r²SCAN": -0.55, "HSE06": -0.24, "DD-PBE0": -0.26, "HISS": -0.27, "HSE06, relaxed": -0.23}], "agreement": {"margin": 0.05, "all methods": {"on_each_member's_sign": {"agree": 8, "disagree": 0}, "on_each_pair's_order": {"agree": 16, "disagree": 0, "too_close_to_tell": 12}}, "HSE06 against r²SCAN": {"on_each_member's_sign": {"agree": 8, "disagree": 0}, "on_each_pair's_order": {"agree": 18, "disagree": 0, "too_close_to_tell": 10}, "mean_difference": 0.271, "mean_absolute_difference_as_percent_of_the_mean_size": 26.5, "mean_absolute_difference_in_changes_between_members_as_percent_of_their_mean_size": 19.4}, "DD-PBE0 against r²SCAN": {"on_each_member's_sign": {"agree": 8, "disagree": 0}, "on_each_pair's_order": {"agree": 17, "disagree": 0, "too_close_to_tell": 11}, "mean_difference": 0.258, "mean_absolute_difference_as_percent_of_the_mean_size": 25.1, "mean_absolute_difference_in_changes_between_members_as_percent_of_their_mean_size": 20.7}, "HISS against r²SCAN": {"on_each_member's_sign": {"agree": 8, "disagree": 0}, "on_each_pair's_order": {"agree": 16, "disagree": 0, "too_close_to_tell": 12}, "mean_difference": 0.224, "mean_absolute_difference_as_percent_of_the_mean_size": 21.8, "mean_absolute_difference_in_changes_between_members_as_percent_of_their_mean_size": 27.2}, "HSE06, relaxed against r²SCAN": {"on_each_member's_sign": {"agree": 8, "disagree": 0}, "on_each_pair's_order": {"agree": 18, "disagree": 0, "too_close_to_tell": 10}, "mean_difference": 0.271, "mean_absolute_difference_as_percent_of_the_mean_size": 26.5, "mean_absolute_difference_in_changes_between_members_as_percent_of_their_mean_size": 21.2}}}, {"quantity": "the energy of the lowest two hydroxyls over the lowest whole molecule's, in eV", "methods_and_checks": ["Plane-wave PAW DFT in our DFT code, in periodic amorphous cells of about 72 metal atoms that a learned potential quenched and r²SCAN relaxed. r²SCAN found the structures, and the hybrids are single points there. DD-PBE0 has 1/ε∞ of exact exchange, and HISS is a double range-separated hybrid. Each site is an O that was chosen beside its cell's widest void. \"HSE06, relaxed\" is no single point, but has each structure converged again in HSE06. At each charge DFT relaxed starting structures about the site. Where a first round of those gave a form of the wanted sort, with an even number of electrons, a learned potential proposed more. The lowest form of that sort was taken, which needn't be the lowest in the cell. Where hops were searched, it then settled, step by step, into any lower minimum that it reaches with its charge kept, either over less than 0.2 eV or, if that minimum is no hop away, by a way no higher than its lowest hop. The film wasn't annealed about it. Only the neutral molecule was searched, whole or split into two hydroxyls. For those, each H in turn was also tried on every O within 6 Å of the chosen one, so they needn't be neighbours. The first starts lay within about 3.5 Å of the chosen O, and were followed wherever they relaxed to. No dispersion correction was added, which would lower a molecule's energy in the film. Its turning and rattling are treated as harmonic vibrations, which is crude in a wide void. A formation energy counts from the free molecule at rest. A site that has no such form, as one that traps nothing, has no value. At 30 sites of ten such defects in three compositions, r²SCAN's search was repeated with up to twice the starts and other random shakes. Of their 55 forms, 51 kept their energy within 0.05 eV. The other four differed by 0.3 to 0.5 eV (20 to 35% of r²SCAN's mean gap), two each way, so a search can miss a lower form. In cells four times as large, relaxed again in r²SCAN at the lower cutoff and with no new search, 55 formation energies moved by 0.13 eV, and 39 levels by 0.12 (root mean squares; both about 9% of that gap). Those of charged added O, of two holes and of two trapped electrons moved by up to 0.5. At the same structures, 16 r²SCAN levels differed in VASP by 0.04 eV, and 47 formation energies by 0.08 (root mean squares; 3 and 6% of that gap). No energy or level of this defect in an amorphous film was compared with a measurement, so those and their trends with composition are unchecked. In crystals, the enthalpies of making Zn(OH)₂, GaOOH and In(OH)₃ from their metals' oxides and water vapour were compared with measured ones, at 298 K and with r²SCAN's harmonic modes. HSE06's were 20% off (0.14 eV for each H₂O; a root mean square), within our bar of 0.2 eV, DD-PBE0's 19%, HISS's 18% and r²SCAN's 6%. HSE06's changes between metals were off by 97% of the measured changes (0.2 eV), which misses our bar of 50%, mostly as it binds GaOOH's water too weakly. The other hybrids' were about as far off, and r²SCAN's by 25%."], "members": [{"member": "cell 1, site 143", "r²SCAN": -0.39, "HSE06": -0.51, "DD-PBE0": -0.53, "HISS": -0.62, "HSE06, relaxed": -0.51}, {"member": "cell 2, site 76", "r²SCAN": -0.06, "HSE06": -0.06, "DD-PBE0": -0.09, "HISS": -0.12, "HSE06, relaxed": -0.06}, {"member": "cell 3, site 123", "note": "Its defect led to a lower form of the cell.", "r²SCAN": -0.18, "HSE06": -0.29, "DD-PBE0": -0.34, "HISS": -0.47, "HSE06, relaxed": -0.28}, {"member": "cell 4, site 130", "r²SCAN": -0.12, "HSE06": -0.23, "DD-PBE0": -0.23, "HISS": -0.26, "HSE06, relaxed": -0.23}, {"member": "cell 5, site 79", "r²SCAN": -0.17, "HSE06": -0.18, "DD-PBE0": -0.22, "HISS": -0.23, "HSE06, relaxed": -0.17}, {"member": "cell 6, site 101", "r²SCAN": -0.08, "HSE06": -0.03, "DD-PBE0": -0.08, "HISS": -0.12, "HSE06, relaxed": -0.03}, {"member": "cell 7, site 167", "r²SCAN": -0.37, "HSE06": -0.48, "DD-PBE0": -0.52, "HISS": -0.58, "HSE06, relaxed": -0.46}, {"member": "cell 8, site 122", "r²SCAN": -0.42, "HSE06": -0.44, "DD-PBE0": -0.49, "HISS": -0.58, "HSE06, relaxed": -0.44}], "agreement": {"margin": 0.05, "all methods": {"on_each_member's_sign": {"agree": 7, "disagree": 0, "too_close_to_tell": 1}, "on_each_pair's_order": {"agree": 20, "disagree": 0, "too_close_to_tell": 8}}, "HSE06 against r²SCAN": {"on_each_member's_sign": {"agree": 7, "disagree": 0, "too_close_to_tell": 1}, "on_each_pair's_order": {"agree": 21, "disagree": 0, "too_close_to_tell": 7}, "mean_difference": -0.0537, "mean_absolute_difference_as_percent_of_the_mean_size": 29.6, "mean_absolute_difference_in_changes_between_members_as_percent_of_their_mean_size": 44.1}, "DD-PBE0 against r²SCAN": {"on_each_member's_sign": {"agree": 8, "disagree": 0}, "on_each_pair's_order": {"agree": 21, "disagree": 0, "too_close_to_tell": 7}, "mean_difference": -0.0888, "mean_absolute_difference_as_percent_of_the_mean_size": 39.7, "mean_absolute_difference_in_changes_between_members_as_percent_of_their_mean_size": 42.0}, "HISS against r²SCAN": {"on_each_member's_sign": {"agree": 8, "disagree": 0}, "on_each_pair's_order": {"agree": 21, "disagree": 0, "too_close_to_tell": 7}, "mean_difference": -0.149, "mean_absolute_difference_as_percent_of_the_mean_size": 66.5, "mean_absolute_difference_in_changes_between_members_as_percent_of_their_mean_size": 63.6}, "HSE06, relaxed against r²SCAN": {"on_each_member's_sign": {"agree": 7, "disagree": 0, "too_close_to_tell": 1}, "on_each_pair's_order": {"agree": 20, "disagree": 0, "too_close_to_tell": 8}, "mean_difference": -0.0488, "mean_absolute_difference_as_percent_of_the_mean_size": 27.4, "mean_absolute_difference_in_changes_between_members_as_percent_of_their_mean_size": 43.7}}}]}